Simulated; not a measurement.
{"formula": "Y4Al4O11", "space_group": "Pm", "property": "Seebeck coefficient against doping and temperature", "of": {"carriers": "holes"}, "method": {"name": "Boltzmann equation at a constant relaxation time, on r²SCAN's bands with spin–orbit coupling", "program": "The DFT code and BoltzTraP2 26.3.1", "known_error": "In our only tests with gaps over 1 eV in r²SCAN, on three oxides and TiCoSb, whose gaps reach 2.2 eV, it fell short of all 14 measured coefficients, typically by a third."}, "notes": ["BoltzTraP2 interpolated the bands from 161 k-points that symmetry leaves distinct, and misses further points near the edges by about 1 meV.", "Each mass is that of one parabolic band with as many holes and the same conductivity or Seebeck coefficient.", "While one sign of carrier conducts, the coefficient depends on how the relaxation time changes with energy, and not on its length. The second set of values has scattering in proportion to the density of states, which in doped crystals missed measurements by more, nearly always falling short, and sometimes had the wrong sign.", "The highest power factor is sought among the dopings of 10¹⁷ to 10²¹ per cm³ that give the coefficient the carriers' own sign, and leave the Fermi level within 0.5 eV of the gap.", "Doping only moves the Fermi level in the static crystal's bands, which is crude at 10²¹ per cm³. Phonon drag and polarons are left out, and whether the crystal can be so doped or so heated isn't calculated.", "The remaining notes are on the crystal's structure and ground state.", "The gap in r²SCAN is typically 20 to 30% too narrow, by our tests."], "caution": "Some of these results are doubtful; see the notes after them.", "structure": {"cell": {"a": 5.176, "b": 7.346, "c": 5.321, "beta": 90.16}, "sites": [["Y", "1a", 0, 0, 0], ["Y", "1a", 0.4789, 0, 0.5011], ["Y", "1b", 0.4996, 0.5, 0.6038], ["Y", "1b", 0.9801, 0.5, 0.1088], ["Al", "2c", 0.4905, 0.2509, 0.0527], ["Al", "2c", 0.9896, 0.2525, 0.554], ["O", "1a", 0.571, 0, 0.075], ["O", "1a", 0.9085, 0, 0.5735], ["O", "1b", 0.4084, 0.5, 0.0314], ["O", "2c", 0.1967, 0.2087, 0.2599], ["O", "2c", 0.2845, 0.208, 0.7585], ["O", "2c", 0.6969, 0.2939, 0.3463], ["O", "2c", 0.7841, 0.2918, 0.8473]], "relaxed_in": "r²SCAN", "starting_structure": "a calculated one from the Open Quantum Materials Database"}, "values": {"net_doping_per_cm3": [1e+18, 1e+19, 1e+20, 1e+21], "seebeck_coefficient_microvolt_per_K": {"300 K": [521, 326, 150, 36], "600 K": [619, 421, 230, 70], "900 K": [669, 471, 275, 97]}, "seebeck_coefficient_with_scattering_by_density_of_states_microvolt_per_K": {"300 K": [455, 261, 91, 16], "600 K": [553, 356, 168, 31], "900 K": [609, 411, 218, 51]}, "seebeck_coefficient_by_axis_microvolt_per_K": {"best conducting": {"300 K": [525, 330, 155, 38], "600 K": [624, 427, 236, 73], "900 K": [674, 476, 280, 100]}, "second": {"300 K": [524, 329, 154, 37], "600 K": [623, 425, 234, 69], "900 K": [671, 473, 277, 94]}, "third": {"300 K": [494, 298, 112, -20], "600 K": [562, 364, 168, 5], "900 K": [610, 412, 216, 66]}}, "conductivity_over_relaxation_time_1e18_per_ohm_m_s": {"300 K": [0.024, 0.24, 2.2, 14], "600 K": [0.02, 0.2, 1.9, 13], "900 K": [0.016, 0.16, 1.5, 12]}, "conductivity_over_relaxation_time_by_axis_1e18_per_ohm_m_s": {"best conducting": {"300 K": [0.039, 0.39, 3.7, 26], "600 K": [0.033, 0.33, 3.2, 24], "900 K": [0.028, 0.28, 2.7, 21]}, "second": {"300 K": [0.025, 0.24, 2.3, 16], "600 K": [0.021, 0.21, 2.0, 15], "900 K": [0.017, 0.17, 1.7, 13]}, "third": {"300 K": [0.0085, 0.083, 0.67, 1.2], "600 K": [0.0049, 0.048, 0.41, 1.2], "900 K": [0.003, 0.03, 0.27, 1.1]}}, "fermi_level_below_the_valence_band_top_eV": {"300 K": [-0.09, -0.03, 0.05, 0.22], "600 K": [-0.25, -0.13, 0.0, 0.21], "900 K": [-0.43, -0.25, -0.06, 0.18]}, "conductivity_mass_in_electron_masses": {"300 K": [1.2, 1.2, 1.3, 1.9], "600 K": [1.4, 1.4, 1.5, 2.1], "900 K": [1.8, 1.8, 1.8, 2.4]}, "seebeck_mass_in_electron_masses": {"300 K": [1.2, 1.2, 1.3, 1.2], "600 K": [1.3, 1.3, 1.3, 1.2], "900 K": [1.3, 1.3, 1.3, 1.2]}, "highest_power_factor_over_relaxation_time_1e10_W_per_m_K2_s": {"300 K": 5.0, "600 K": 11, "900 K": 15}, "doping_at_that_power_factor_per_cm3": {"300 K": 1e+20, "600 K": 2e+20, "900 K": 3e+20}, "seebeck_coefficient_at_that_power_factor_microvolt_per_K": {"300 K": 131, "600 K": 163, "900 K": 176}, "gap_of_these_bands_eV": 2.27}, "ground_state": {"method": "r²SCAN", "program": "dft", "energy_above_hull_meV_per_atom": 81, "magnetic_order": "none"}, "notes_on_the_results": {"notes": ["The bands have a gap of 2.27 eV, against a gap of 2.27 eV without spin–orbit coupling.", "Within 0.3 eV of their top, the valence bands have maxima at the zone-boundary point k = (0.5, 0.5, −0.5) (one valley). Here k is in the reciprocal axes of the conventional cell. Valleys with a barrier of under 15 meV between them count as one.", "The values without an axis are for grains of all orientations side by side. In so low a symmetry the axes are the conductivity's principal ones, which are found anew at each doping and temperature. It can conduct under 5% as well along the third as it does at best, so the coefficient there is of little use."]}, "run_times": {"this_property": ["r²SCAN+SOC single point with band energies, 3 runs (19 atoms, 54 k-points): from 13 s (bands at 12 k-points) to 88 s (bands at 116 k-points) on 16 vCPUs (Intel Xeon), summing to 2.6 min.", "BoltzTraP2, band interpolation and Boltzmann transport (19 atoms, 12 bands, 161 irreducible k-points): 8 s on 4 vCPUs (Intel Xeon).", "BoltzTraP2, band interpolation and search for valleys (19 atoms, 12 bands, 161 irreducible k-points): 4 s on 4 vCPUs (Intel Xeon).", "Together these used 42 vCPU-minutes."]}}